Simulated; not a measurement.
{"formula": "Sm2SiO4Se", "space_group": "Pbcm", "property": "electric field gradients and quadrupole couplings", "method": {"name": "r²SCAN", "program": "our DFT code", "known_error": "In our tests on 74 crystals, 83 quadrupole couplings of various elements lay typically 10% from the measured ones, and within 25% four times in five, though small ones can be far off."}, "notes": ["The gradients are for atoms at rest. Vzz is the tensor's principal value of largest size. A coupling is the size of eQVzz/h, for the isotope's tabulated quadrupole moment Q (Stone, IAEA, INDC(NDS)-0833, 2021). A site's number counts its element's sites in the structure's order.", "Any hyperfine field from the 4f moments of Sm is left out.", "The remaining notes are on the crystal's structure and ground state.", "Sm is calculated as trivalent, with its 4f electrons held in the core, so their moment and levels are left out. Its PAW file is pslibrary's, regenerated with an added f projector that was set by agreement with VASP.", "Sm's empty 4f level may really lie below the conduction band, and narrow the gap.", "The gap in r²SCAN is usually too narrow, unless a real 4f level lies inside it."], "caution": "Some of these results are doubtful; see the notes after them.", "values": {"sites": {"Sm1": {"Vzz_1e21_V_per_m2": null}, "Sm2": {"Vzz_1e21_V_per_m2": null}, "Si": {"Vzz_1e21_V_per_m2": 2.23, "asymmetry": 0.13}, "O1": {"Vzz_1e21_V_per_m2": 4.35, "asymmetry": 0.08, "Vzz_axis": "towards a neighbouring Si", "isotope": "17O", "quadrupole_coupling_size_MHz": 2.69, "highest_NQR_line_MHz": 0.806}, "O2": {"Vzz_1e21_V_per_m2": 3.8, "asymmetry": 0.21, "Vzz_axis": "towards a neighbouring Si", "isotope": "17O", "quadrupole_coupling_size_MHz": 2.35, "highest_NQR_line_MHz": 0.699}, "Se": {"Vzz_1e21_V_per_m2": 3.67, "asymmetry": 0.59}}}, "structure": {"cell": {"a": 6.123, "b": 7.093, "c": 10.937}, "sites": [["Sm", "4c", 0.1079, 0.25, 0], ["Sm", "4d", 0.3705, 0.5332, 0.25], ["Si", "4c", 0.612, 0.25, 0], ["O", "8e", 0.2285, 0.573, 0.0323], ["O", "8e", 0.449, 0.2362, 0.6185], ["Se", "4d", 0.0773, 0.8842, 0.25]], "relaxed_in": "r²SCAN", "starting_structure": "a calculated one from the Materials Project"}, "ground_state": {"method": "r²SCAN", "program": "our DFT code", "energy_above_hull_meV_per_atom": 0, "magnetic_order_without_4f_moments": "none"}, "notes_on_the_results": {"notes": ["In 10²¹ V/m², Vzz comes out as +21.1 (asymmetry 0.51) at Sm1 and +15.6 (asymmetry 0.14) at Sm2. That isn't given as a value, since the 4f electrons are frozen as a round shell, which leaves out their own gradient.", "By Löwdin's projections, O1's p orbital along the axis of Vzz holds 1.63 electrons, and the two across it 1.73 each on average; O2's p orbital along the axis of Vzz holds 1.64 electrons, and the two across it 1.72 each on average. These counts move charge from anions to cations, so they compare only between sites with like neighbours, and to about 0.03 electron. In our tests an imbalance of under 0.2 electron followed the gradient poorly."]}, "run_times": {"this_property": ["Our DFT code, r²SCAN single point with electric field gradients (32 atoms, 90 k-points): 13 s on 16 vCPUs (AMD EPYC).", "Our DFT code, r²SCAN single point (32 atoms, 90 k-points): 24 s on 16 vCPUs (AMD EPYC).", "Together these used 9.9 vCPU-minutes."]}}